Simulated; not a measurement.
{"formula": "Cs2Cd3ScF12", "space_group": "R-3m", "property": "magnetic ground state among collinear orders", "method": {"name": "r²SCAN", "program": "dft", "known_error": "On oxides and halides that come out as metals without a U in our tests, it told rightly whether a magnet has a net moment or is an antiferromagnet in 25 of 44, and gave moments to 32 of 38 that have no magnetic order. Its competing phases and elements may have used any of our builds. Put on one zero, their energies agreed within 0.13 meV per atom in nine of ten, but about one magnetic run in fifty ended in another state."}, "notes": ["The moments are spins alone, and a site's is that within a sphere whose radius is about 0.4 of its atom's shortest bond.", "A label such as F2 counts that element's sites, in the structure's order.", "r²SCAN can give a metal moments that are too large, or that the real one lacks, and can choose the wrong order."], "caution": "Some of these results are doubtful; see the notes after them.", "values": {"magnetic_order": "ferromagnetic", "kind_of_order_is_decided_in_this_method": false, "net_moment_μB_per_formula_unit": 0.93, "magnetisation_T": 0.032, "site_moments_μB": {"Cd": 0.08, "F2": 0.12}, "spin_polarisation_at_fermi_level_percent": -17, "list_of_orders": [{"order": "parallel spins", "energy_meV_per_magnetic_atom": 0}, {"order": "no moments", "energy_meV_per_magnetic_atom": 4.9}]}, "structure": {"cell": {"a": 7.815, "c": 19.488}, "sites": [["Cs", "6c", 0, 0, 0.3557], ["Cd", "9d", 0.5, 0, 0.5], ["Sc", "3a", 0, 0, 0], ["F", "18h", 0.1238, 0.8762, 0.9431], ["F", "18h", 0.1306, 0.8694, 0.1997]], "relaxed_in": "r²SCAN", "starting_structure": "a calculated one from the Alexandria database"}, "ground_state": {"method": "r²SCAN", "program": "dft", "energy_above_hull_meV_per_atom": 41}, "notes_on_the_results": {"notes": ["By their coarse meshes of k-points, the list's energies can be several meV off.", "The polarisation is averaged over about 0.1 eV, and is negative since it favours the minority spin.", "The magnetic order is undecided, since a rougher run with opposed spins, which are slight within the atomic spheres, ended near or below parallel spins and wasn't followed up. The values are for the lowest of the other states.", "No state is clearly lower than this one, of those found from seven collinear starts. The list's distances and energies, per Cd, are from rougher runs with fewer k-points, on the structure relaxed from parallel spins. With the full k-points, and relaxed only where that promised a gain, the best other state lies 5.6 meV per Cd higher. One rougher run, whose opposed spins are slight within the atomic spheres, ended level with parallel spins, and isn't counted among the other states. So parallel spins may lead by less or not at all.", "The majority spin has a gap of 5.25 eV, with the Fermi level within 0.05 eV of its lower edge. The crystal's carriers and moments are those of holes in its anions' p bands. A functional without exact exchange spreads such holes too far, and so can a hybrid on the same symmetric structure. A real crystal would probably trap them, on single anions or in bonds between two, and not be a magnetic metal."]}}